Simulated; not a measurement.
{"formula": "C16H13FO2S", "space_group": "P-1", "property": "Bader charges", "method": {"name": "r²SCAN+rVV10, with Bader's analysis of the density", "program": "our DFT code", "known_error": "In our tests on over 100 crystals, our DFT code's and VASP's mean charges of an element differed by 0.01 e in the median, and by about 0.3 e at most, in perchlorates, where our DFT code's match a calculation with all the electrons."}, "notes": ["Sites are numbered by element in the order of the structure's list, and are given only where an element's atoms differ by 0.05 e or more.", "A Bader charge is not an oxidation state: in a salt it's usually smaller, and in an alloy it also counts how the atoms share the space.", "Our own script averages the atoms' charges, and gives any maximum of the density on a bond between two like atoms of a non-metal or metalloid to those atoms.", "The remaining notes are on the crystal's structure and ground state.", "In a crystal of molecules, the gap in r²SCAN+rVV10 was typically 35 to 45% narrower than by G₀W₀ in our tests."], "values": {"mean_charges_e": {"C": 0.06, "H": 0.07, "O": -1.24, "S": 1.39, "F": -0.7}, "charges_of_unlike_sites_e": {"C1": -0.02, "C2": -0.03, "C3": -0.2, "C4": -0.04, "C5": -0.01, "C6": 0.02, "C7": -0.04, "C8": -0.18, "C9": 0.45, "C10": -0.04, "C11": 0.01, "C12": 0.04, "C13": 0.43, "C14": 0.01, "C15": 0.47, "C16": 0.04, "H1": 0.07, "H2": 0.04, "H3": 0.02, "H4": 0.04, "H5": 0.08, "H6": 0.03, "H7": 0.07, "H8": 0.08, "H9": 0.05, "H10": 0.09, "H11": 0.1, "H12": 0.09, "H13": 0.11, "O1": -1.34, "O2": -1.15}, "mean_basin_volumes_Å3": {"C": 10.3, "H": 6.4, "O": 15.7, "S": 15.5, "F": 16.8}}, "structure": {"cell": {"a": 7.789, "b": 7.96, "c": 11.178, "alpha": 79.55, "beta": 83.98, "gamma": 68.35}, "sites": [["C", "2i", 0.0077, 0.2216, 0.0127], ["C", "2i", 0.022, 0.2026, 0.7891], ["C", "2i", 0.0448, 0.1888, 0.3333], ["C", "2i", 0.0415, 0.7275, 0.3276], ["C", "2i", 0.0636, 0.7069, 0.1129], ["C", "2i", 0.1946, 0.5655, 0.3493], ["C", "2i", 0.2168, 0.5447, 0.135], ["C", "2i", 0.252, 0.5657, 0.5737], ["C", "2i", 0.2613, 0.4908, 0.4705], ["C", "2i", 0.282, 0.4743, 0.2508], ["C", "2i", 0.3409, 0.4182, 0.6674], ["C", "2i", 0.3764, 0.4023, 0.7897], ["C", "2i", 0.4006, 0.2609, 0.6118], ["C", "2i", 0.4708, 0.9285, 0.208], ["C", "2i", 0.4708, 0.2279, 0.8472], ["C", "2i", 0.4934, 0.0869, 0.6704], ["H", "2i", 0.0183, 0.2974, 0.2551], ["H", "2i", 0.0333, 0.2028, 0.5975], ["H", "2i", 0.059, 0.3172, 0.043], ["H", "2i", 0.1014, 0.7944, 0.9213], ["H", "2i", 0.105, 0.0541, 0.3053], ["H", "2i", 0.1208, 0.0897, 0.0162], ["H", "2i", 0.1352, 0.2051, 0.3948], ["H", "2i", 0.1424, 0.0779, 0.8024], ["H", "2i", 0.2876, 0.4734, 0.0598], ["H", "2i", 0.3377, 0.5197, 0.836], ["H", "2i", 0.4037, 0.3511, 0.2661], ["H", "2i", 0.4001, 0.0601, 0.1549], ["H", "2i", 0.4687, 0.0318, 0.3747], ["O", "2i", 0.2871, 0.8202, 0.6786], ["O", "2i", 0.3509, 0.3047, 0.4931], ["S", "2i", 0.1714, 0.8, 0.5872], ["F", "2i", 0.4886, 0.7932, 0.0346]], "relaxed_in": "r²SCAN+rVV10", "starting_structure": "a measured one from the Crystallography Open Database"}, "ground_state": {"method": "r²SCAN+rVV10", "program": "our DFT code", "energy_above_hull_meV_per_atom": 227, "magnetic_order": "none"}, "notes_on_the_results": {"notes": ["The remaining notes are on the crystal's structure and ground state.", "Its volume ends 5% smaller than in the measured structure from which it began. The calculation leaves out thermal and zero-point expansion."]}, "run_times": {"this_property": ["Our DFT code, r²SCAN+rVV10 single point with Bader charges (66 atoms, 75 k-points): 44 s on 16 vCPUs (AMD EPYC)."]}}